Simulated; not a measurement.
{"material": "amorphous Zr₁O₁.₇₁N₀.₁₉ on monolayer WSe₂", "family": "amorphous insulators on monolayer channels", "design": {"channel": "WSe2", "host": "Zr", "guest": null, "share": 0.4, "nitrogen": 0.1}, "what": "one periodic stack of amorphous Zr₁O₁.₇₁N₀.₁₉ and monolayer WSe₂, with two interfaces", "formula": "W12Zr41H8N8O74Se24", "method": "A stack is periodic, with one perfect trigonal prismatic sheet of 12 formula units between the two faces of a film of the insulator. The film was melted and quenched alone by the learned potential PET-MAD, with every mass set to 25 u, and four hydrogens on each face, which extra anions balance (two H₂O in an oxide). Restraints kept it within 21 Å, the anions apart, and each hydrogen on an anion near its face. That potential, with D3's dispersion, laid the sheet on the film and set the stack's height. Then r²SCAN+rVV10 relaxed its atoms for up to about eight steps at Γ, and r²SCAN at one other k-point lined up the sheet and the film's middle by the potentials at their atoms. The insulator's edges are medians over 6 cells of the glass alone, which PET-MAD quenched and r²SCAN relaxed. They are from PBE0 with 1/ε∞ of exact exchange, in one snapshot of PET-MAD's zero-point and 300 K vibrations. The sheet is cut from the 2H crystal, as r²SCAN+rVV10 relaxes that. Its edges are the free sheet's in HSE06, each moved as spin–orbit coupling moves r²SCAN's. The code is our DFT code, but for the crystal, the spin–orbit shifts and the glass's ε∞, which are VASP's.", "check_against_measurements": {"summary": "This method failed its check, against 20 barriers for holes by photoemission on MoS₂ and WS₂ of one or more layers. A change of insulator was 1.31 eV off (root mean square), where 0.5 was allowed and predicting no change gives 1.28. The values were 1.0 eV off, and the worst, one each of TiO₂ and ZnO, 2.5 eV. Three changes of channel on silica were 0.95 eV off, against 0.57. Six conduction edges by internal photoemission were from 0.4 eV too low to 1.4 eV too high. These figures are from before hydrogen was tethered to the anions in the melt. The channel's gap, which the barrier for electrons subtracts, is unchecked, as are the density, the permittivity and the bonds.", "properties": {}}, "caveats": ["The barriers rest on the dipoles of the film's faces, which the potential and the assumed amount of hydrogen set, and the standard errors leave that out. The potential feels no long-range field, and nothing keeps a film unpolarised. So a stack's barriers are for the film's middle, between faces whose own can differ by 2 eV. An insulator that is grown on a sheet may meet it quite differently, and its screening of the sheet's gap isn't included.", "A stack has a gap if r²SCAN gives it over 0.3 eV at its one k-point. The others are averaged in, and the mean is unsound if they are the majority.", "By our own rule, a cell is partly crystallised if its cations' strongest Bragg peak is over half a perfect crystal's. Glassy ones have 0.15 to 0.4 of it, and some lie between.", "The hybrid's gaps of these glasses can miss those of real films by about 2 eV either way. Silica's is 9.9 eV against a measured 8.9 (Afanas'ev and Stesmans, 2000).", "The quick quench leaves defects in some films, such as molecules of water, or silicon with under four anions."], "this_stack": {"electron_barrier_ev": 0.58, "hole_barrier_ev": 2.394, "r2scan_gap_at_one_k_point_ev": 2.274}, "mean_of_all_stacks": {"electron_barrier_ev": 0.784, "hole_barrier_ev": 2.19, "percent_with_a_gap": 100.0}, "partly_crystallised": false, "strongest_bragg_peak_of_the_cations": 0.322, "closest_pair_across_without_hydrogen": {"atoms": "Se–O", "angstrom": 3.04}, "hydrogens_on_no_anion": 0, "oxygens_with_two_or_more_hydrogens": 1, "quench_ps": 14.7, "structure_from_learned_potential": {"lattice_angstrom": [[11.424, 0.0, 0.0], [-5.712, 9.894, 0.0], [0.0, 0.0, 23.383]], "sites_fractional": [["W", 0.1704, 0.678, 0.069], ["Se", 0.8347, 0.344, 0.9986], ["Se", 0.8362, 0.3446, 0.1397], ["W", 0.3352, 0.0113, 0.0687], ["Se", 0.0021, 0.679, 0.9993], ["Se", 0.9999, 0.6774, 0.1382], ["W", 0.1702, 0.1786, 0.0685], ["Se", 0.8361, 0.8455, 0.9987], ["Se", 0.8362, 0.846, 0.1407], ["W", 0.3355, 0.5115, 0.0693], ["Se", 0.0026, 0.178, 0.9976], ["Se", 0.0045, 0.1794, 0.139], ["W", 0.503, 0.8452, 0.0695], ["Se", 0.1697, 0.512, 0.9975], ["Se", 0.1689, 0.5117, 0.1404], ["W", 0.5021, 0.3453, 0.069], ["Se", 0.1692, 0.0114, 0.9974], ["Se", 0.1693, 0.012, 0.1402], ["W", 0.6688, 0.6782, 0.0698], ["Se", 0.3362, 0.3456, 0.9976], ["Se", 0.3357, 0.345, 0.1405], ["W", 0.8363, 0.0122, 0.0693], ["Se", 0.5026, 0.6785, 0.9986], ["Se", 0.5022, 0.6785, 0.1408], ["W", 0.668, 0.1774, 0.0692], ["Se", 0.3363, 0.8446, 0.9979], ["Se", 0.3365, 0.8457, 0.1401], ["W", 0.8329, 0.5099, 0.0689], ["Se", 0.5022, 0.178, 0.9978], ["Se", 0.5007, 0.1781, 0.1394], ["W", 0.0028, 0.8474, 0.069], ["Se", 0.6685, 0.5122, 0.9978], ["Se", 0.6683, 0.511, 0.1406], ["W", 0.0037, 0.3454, 0.0686], ["Se", 0.6693, 0.0111, 0.9981], ["Se", 0.6703, 0.0128, 0.1408], ["O", 0.0262, 0.5884, 0.8689], ["O", 0.5308, 0.2552, 0.7973], ["O", 0.513, 0.2006, 0.6908], ["O", 0.0583, 0.5458, 0.3488], ["N", 0.6339, 0.1731, 0.2637], ["O", 0.6323, 0.5435, 0.4814], ["N", 0.6973, 0.7164, 0.3892], ["Zr", 0.8709, 0.8736, 0.8295], ["Zr", 0.0028, 0.4756, 0.7241], ["O", 0.4042, 0.4646, 0.6752], ["O", 0.2054, 0.2728, 0.626], ["O", 0.5276, 0.5706, 0.2852], ["O", 0.0818, 0.3567, 0.4089], ["O", 0.9105, 0.2847, 0.5565], ["Zr", 0.6987, 0.0311, 0.4328], ["O", 0.4856, 0.9971, 0.7423], ["Zr", 0.085, 0.7706, 0.8258], ["Zr", 0.3158, 0.4793, 0.5934], ["O", 0.2125, 0.3827, 0.3122], ["N", 0.4472, 0.7281, 0.7425], ["O", 0.8805, 0.6667, 0.6251], ["Zr", 0.9452, 0.9567, 0.5255], ["O", 0.9511, 0.8347, 0.3212], ["O", 0.5967, 0.0427, 0.3618], ["Zr", 0.3757, 0.7517, 0.5336], ["O", 0.0002, 0.4905, 0.4765], ["O", 0.8328, 0.0383, 0.3668], ["O", 0.7571, 0.7581, 0.5454], ["O", 0.1424, 0.6648, 0.7609], ["Zr", 0.0169, 0.7022, 0.3209], ["Zr", 0.4844, 0.0278, 0.6485], ["Zr", 0.3784, 0.0925, 0.7639], ["O", 0.8653, 0.5386, 0.7281], ["Zr", 0.9947, 0.5102, 0.58], ["Zr", 0.5529, 0.2104, 0.3343], ["Zr", 0.6789, 0.85, 0.6103], ["O", 0.0887, 0.6319, 0.6495], ["O", 0.7875, 0.5554, 0.3113], ["O", 0.0126, 0.8851, 0.452], ["Zr", 0.9037, 0.3994, 0.3963], ["O", 0.3788, 0.6885, 0.6138], ["Zr", 0.8333, 0.1713, 0.6359], ["Zr", 0.887, 0.8967, 0.3847], ["O", 0.4709, 0.4271, 0.5731], ["O", 0.8098, 0.2908, 0.7487], ["O", 0.2605, 0.6775, 0.4465], ["Zr", 0.4204, 0.2905, 0.6454], ["Zr", 0.7233, 0.2665, 0.5206], ["O", 0.6333, 0.4274, 0.6517], ["Zr", 0.9058, 0.1899, 0.7948], ["O", 0.4434, 0.2707, 0.2892], ["O", 0.3579, 0.4459, 0.783], ["O", 0.9409, 0.7729, 0.7779], ["O", 0.0977, 0.094, 0.3684], ["O", 0.3026, 0.1532, 0.4705], ["O", 0.3826, 0.1317, 0.5967], ["Zr", 0.7398, 0.0783, 0.2886], ["Zr", 0.5142, 0.5928, 0.7414], ["O", 0.0175, 0.1357, 0.4945], ["O", 0.8298, 0.2301, 0.4545], ["O", 0.2702, 0.1813, 0.7138], ["O", 0.6588, 0.6821, 0.651], ["O", 0.1629, 0.4985, 0.5559], ["O", 0.3808, 0.0586, 0.3704], ["Zr", 0.7005, 0.5567, 0.5831], ["O", 0.2579, 0.3613, 0.5096], ["Zr", 0.8213, 0.693, 0.7085], ["O", 0.0949, 0.9748, 0.579], ["Zr", 0.7019, 0.5357, 0.3975], ["N", 0.3567, 0.731, 0.3288], ["Zr", 0.0284, 0.216, 0.3317], ["O", 0.2873, 0.9078, 0.4696], ["Zr", 0.6193, 0.7249, 0.476], ["O", 0.6471, 0.8765, 0.2808], ["O", 0.6953, 0.7781, 0.8703], ["O", 0.5499, 0.2828, 0.5086], ["O", 0.2535, 0.9478, 0.8159], ["Zr", 0.6736, 0.3644, 0.7375], ["O", 0.9179, 0.3788, 0.6489], ["N", 0.653, 0.9842, 0.6635], ["Zr", 0.5497, 0.726, 0.333], ["O", 0.9023, 0.606, 0.412], ["O", 0.4056, 0.5455, 0.3877], ["O", 0.928, 0.3208, 0.8692], ["Zr", 0.3795, 0.878, 0.3912], ["O", 0.0972, 0.719, 0.5453], ["Zr", 0.4, 0.4026, 0.322], ["O", 0.9727, 0.1684, 0.701], ["Zr", 0.0565, 0.0726, 0.6512], ["O", 0.9294, 0.1294, 0.2623], ["O", 0.5311, 0.826, 0.4233], ["N", 0.878, 0.0192, 0.6018], ["O", 0.9932, 0.8376, 0.8792], ["Zr", 0.0645, 0.3262, 0.4959], ["Zr", 0.4294, 0.3646, 0.4842], ["Zr", 0.2338, 0.5459, 0.3767], ["O", 0.4106, 0.9267, 0.5687], ["O", 0.7324, 0.8074, 0.7511], ["O", 0.0755, 0.3741, 0.7756], ["Zr", 0.4077, 0.0757, 0.5177], ["N", 0.2822, 0.8904, 0.6697], ["O", 0.1941, 0.4934, 0.6827], ["O", 0.7877, 0.9221, 0.464], ["O", 0.6625, 0.1711, 0.5947], ["Zr", 0.2157, 0.3513, 0.727], ["O", 0.4369, 0.6101, 0.517], ["O", 0.1443, 0.7525, 0.2567], ["O", 0.7249, 0.0365, 0.8117], ["O", 0.5879, 0.8569, 0.5368], ["Zr", 0.1994, 0.0136, 0.4074], ["Zr", 0.104, 0.8186, 0.6265], ["Zr", 0.6103, 0.9155, 0.7495], ["O", 0.4922, 0.3765, 0.3953], ["O", 0.0103, 0.8919, 0.6824], ["O", 0.9818, 0.0739, 0.8165], ["O", 0.8777, 0.2673, 0.3344], ["Zr", 0.285, 0.7138, 0.6981], ["O", 0.6556, 0.5363, 0.7556], ["N", 0.1646, 0.8178, 0.3791], ["O", 0.5752, 0.0791, 0.4797], ["Zr", 0.0876, 0.704, 0.4576], ["O", 0.7051, 0.3464, 0.3897], ["O", 0.8021, 0.464, 0.5487], ["H", 0.1328, 0.7354, 0.2163], ["H", 0.6476, 0.2308, 0.2286], ["H", 0.7454, 0.5803, 0.2815], ["H", 0.3156, 0.7441, 0.2921], ["H", 0.8632, 0.296, 0.9], ["H", 0.6527, 0.7408, 0.906], ["H", 0.9815, 0.5885, 0.9039], ["H", 0.9764, 0.423, 0.8662]]}, "structure_after_r2scan": {"lattice_angstrom": [[11.424, 0.0, 0.0], [-5.712, 9.894, 0.0], [0.0, 0.0, 23.383]], "sites_fractional": [["W", 0.179, 0.7191, 0.0697], ["Se", 0.8447, 0.3854, 0.9986], ["Se", 0.8464, 0.3867, 0.1409], ["W", 0.3451, 0.0529, 0.0692], ["Se", 0.0129, 0.7203, 0.9984], ["Se", 0.0101, 0.7196, 0.1398], ["W", 0.1805, 0.2199, 0.0689], ["Se", 0.8467, 0.8875, 0.9977], ["Se", 0.8467, 0.8871, 0.1413], ["W", 0.3457, 0.5533, 0.0696], ["Se", 0.0137, 0.22, 0.9977], ["Se", 0.015, 0.2215, 0.14], ["W", 0.5131, 0.8861, 0.0698], ["Se", 0.1799, 0.5538, 0.9977], ["Se", 0.179, 0.5529, 0.1413], ["W", 0.5126, 0.3873, 0.0691], ["Se", 0.1792, 0.0529, 0.9971], ["Se", 0.179, 0.0532, 0.1409], ["W", 0.6798, 0.7209, 0.0694], ["Se", 0.3463, 0.3874, 0.9976], ["Se", 0.346, 0.3864, 0.1409], ["W", 0.8474, 0.0535, 0.0694], ["Se", 0.5124, 0.72, 0.9981], ["Se", 0.5127, 0.7193, 0.1413], ["W", 0.6787, 0.2188, 0.0699], ["Se", 0.346, 0.8859, 0.9982], ["Se", 0.3464, 0.8871, 0.1408], ["W", 0.8447, 0.5528, 0.0692], ["Se", 0.5125, 0.2195, 0.998], ["Se", 0.511, 0.2202, 0.1402], ["W", 0.0125, 0.8877, 0.069], ["Se", 0.6791, 0.554, 0.9976], ["Se", 0.6791, 0.5536, 0.1409], ["W", 0.0136, 0.3872, 0.0691], ["Se", 0.6796, 0.0528, 0.9982], ["Se", 0.6814, 0.0524, 0.1412], ["O", 0.0023, 0.5741, 0.8682], ["O", 0.5245, 0.243, 0.7966], ["O", 0.5031, 0.1897, 0.6912], ["O", 0.0577, 0.5364, 0.3499], ["N", 0.622, 0.1549, 0.2647], ["O", 0.6267, 0.5301, 0.48], ["N", 0.6977, 0.7073, 0.3888], ["Zr", 0.8621, 0.8738, 0.8255], ["Zr", 0.0006, 0.4658, 0.7259], ["O", 0.3976, 0.4551, 0.6718], ["O", 0.2032, 0.2604, 0.6234], ["O", 0.5283, 0.557, 0.2842], ["O", 0.0755, 0.3438, 0.4076], ["O", 0.901, 0.267, 0.5572], ["Zr", 0.697, 0.0212, 0.433], ["O", 0.4883, 0.9928, 0.7452], ["Zr", 0.0725, 0.7624, 0.8278], ["Zr", 0.316, 0.4731, 0.5893], ["O", 0.2113, 0.374, 0.3109], ["N", 0.4476, 0.7215, 0.7385], ["O", 0.8767, 0.6537, 0.625], ["Zr", 0.9416, 0.9442, 0.5266], ["O", 0.9827, 0.845, 0.3305], ["O", 0.593, 0.03, 0.3631], ["Zr", 0.3844, 0.7561, 0.5298], ["O", 0.9926, 0.4724, 0.4785], ["O", 0.8324, 0.0316, 0.3668], ["O", 0.7537, 0.7455, 0.5459], ["O", 0.1372, 0.6542, 0.7617], ["Zr", 0.0202, 0.6926, 0.3217], ["Zr", 0.4844, 0.0214, 0.6502], ["Zr", 0.3691, 0.0801, 0.7638], ["O", 0.8602, 0.5249, 0.7299], ["Zr", 0.9896, 0.4984, 0.5808], ["Zr", 0.5455, 0.1967, 0.3354], ["Zr", 0.6761, 0.839, 0.6129], ["O", 0.0868, 0.6248, 0.6499], ["O", 0.7963, 0.5575, 0.3116], ["O", 0.0102, 0.8813, 0.4521], ["Zr", 0.9009, 0.3871, 0.3959], ["O", 0.367, 0.6768, 0.6104], ["Zr", 0.8305, 0.1631, 0.6376], ["Zr", 0.8821, 0.8889, 0.3865], ["O", 0.467, 0.4129, 0.5704], ["O", 0.8031, 0.271, 0.747], ["O", 0.2521, 0.6451, 0.4471], ["Zr", 0.4122, 0.2788, 0.6434], ["Zr", 0.7209, 0.2533, 0.5219], ["O", 0.6272, 0.4142, 0.6514], ["Zr", 0.9085, 0.18, 0.794], ["O", 0.4391, 0.2561, 0.2886], ["O", 0.3601, 0.4397, 0.7802], ["O", 0.933, 0.7658, 0.7774], ["O", 0.1013, 0.0968, 0.3677], ["O", 0.2956, 0.1281, 0.4679], ["O", 0.3781, 0.1219, 0.595], ["Zr", 0.7359, 0.0671, 0.2873], ["Zr", 0.5146, 0.5851, 0.7364], ["O", 0.0105, 0.1224, 0.4955], ["O", 0.8278, 0.2186, 0.454], ["O", 0.2628, 0.1706, 0.7128], ["O", 0.6523, 0.6648, 0.6503], ["O", 0.1475, 0.4692, 0.5591], ["O", 0.3748, 0.0419, 0.3711], ["Zr", 0.6953, 0.5439, 0.583], ["O", 0.2565, 0.3516, 0.504], ["Zr", 0.8186, 0.6795, 0.7082], ["O", 0.093, 0.9653, 0.5791], ["Zr", 0.7021, 0.5245, 0.3981], ["N", 0.358, 0.7162, 0.329], ["Zr", 0.026, 0.2081, 0.3294], ["O", 0.3073, 0.8746, 0.4745], ["Zr", 0.6164, 0.7128, 0.4766], ["O", 0.6483, 0.8657, 0.2818], ["O", 0.6941, 0.7673, 0.8721], ["O", 0.5445, 0.2661, 0.5067], ["O", 0.2461, 0.935, 0.8154], ["Zr", 0.6667, 0.3513, 0.7373], ["O", 0.9159, 0.3713, 0.6498], ["N", 0.6513, 0.9754, 0.6649], ["Zr", 0.5489, 0.7106, 0.3315], ["O", 0.9002, 0.5919, 0.4139], ["O", 0.4075, 0.5327, 0.3862], ["O", 0.9084, 0.3015, 0.8691], ["Zr", 0.3785, 0.8644, 0.3903], ["O", 0.092, 0.7064, 0.5455], ["Zr", 0.3969, 0.389, 0.3205], ["O", 0.974, 0.1637, 0.7005], ["Zr", 0.0568, 0.0652, 0.6517], ["O", 0.9238, 0.1176, 0.2607], ["O", 0.5251, 0.8145, 0.4277], ["N", 0.8741, 0.007, 0.6036], ["O", 0.9842, 0.8372, 0.8769], ["Zr", 0.0587, 0.3124, 0.4957], ["Zr", 0.424, 0.345, 0.4817], ["Zr", 0.2326, 0.5297, 0.3757], ["O", 0.4133, 0.9211, 0.5727], ["O", 0.7252, 0.7927, 0.7475], ["O", 0.0738, 0.3649, 0.7781], ["Zr", 0.4045, 0.0608, 0.5176], ["N", 0.2802, 0.8849, 0.6726], ["O", 0.1877, 0.4849, 0.6857], ["O", 0.7847, 0.9106, 0.4638], ["O", 0.6593, 0.1657, 0.5981], ["Zr", 0.2134, 0.3431, 0.727], ["O", 0.4358, 0.603, 0.5177], ["O", 0.1424, 0.7391, 0.2563], ["O", 0.7408, 0.0036, 0.8134], ["O", 0.5923, 0.8503, 0.5383], ["Zr", 0.1869, 0.9976, 0.4018], ["Zr", 0.1019, 0.8096, 0.6267], ["Zr", 0.606, 0.9073, 0.7506], ["O", 0.4902, 0.3612, 0.3936], ["O", 0.0088, 0.8811, 0.6818], ["O", 0.997, 0.0751, 0.811], ["O", 0.8731, 0.2575, 0.3325], ["Zr", 0.2785, 0.7039, 0.6986], ["O", 0.6507, 0.5239, 0.7547], ["N", 0.1659, 0.8024, 0.3837], ["O", 0.5777, 0.0678, 0.4831], ["Zr", 0.0904, 0.6828, 0.459], ["O", 0.7029, 0.3365, 0.3884], ["O", 0.796, 0.4503, 0.5496], ["H", 0.1882, 0.8103, 0.2289], ["H", 0.6217, 0.2046, 0.2285], ["H", 0.7508, 0.5706, 0.2794], ["H", 0.319, 0.7289, 0.2915], ["H", 0.8371, 0.2719, 0.8971], ["H", 0.6771, 0.6918, 0.896], ["H", 0.9485, 0.5683, 0.9012], ["H", 0.9547, 0.4032, 0.8678]]}, "definitions": "The barrier for holes is the channel's valence edge less the insulator's, and that for electrons is the insulator's conduction edge less the channel's. By our own rule, the glass's valence edge passes over one filled level for every 20 anions, which in oxides usually puts it 0.2 to 0.7 eV under the highest, and with nitrogen can put it further. Its conduction edge passes over up to as many empty levels that are spread over fewer than ten atoms.", "run_times": ["r²SCAN and HSE06 on the channel in our DFT code, 2 runs (3 to 12 atoms): 24 to 45 s each on 16 vCPUs (AMD EPYC, Intel Xeon).", "melt, quench and vibrations of the glass with PET-MAD, 6 runs (99 atoms): 1,173 to 2,043 s each on 4 vCPUs (AMD EPYC, Intel Xeon).", "r²SCAN relaxation of the glass in our DFT code, 6 runs (99 atoms): 108 to 392 s each on 16 vCPUs (AMD EPYC).", "levels of the glass in our DFT code, once with HSE06 and twice with dielectric-dependent PBE0, 6 runs (99 atoms): 217 to 528 s each on 16 vCPUs (AMD EPYC, Intel Xeon).", "melt and quench of the film with PET-MAD, 16 runs (131 atoms): 1,052 to 2,752 s each on 4 vCPUs (AMD EPYC, Intel Xeon).", "relaxation of the sheet on the film with PET-MAD and D3, 16 runs (167 atoms): 321 to 885 s each on 4 vCPUs (AMD EPYC, Intel Xeon).", "r²SCAN+rVV10 relaxation of the stack in our DFT code, 16 runs (167 atoms): 103 to 234 s each on 16 vCPUs (AMD EPYC, Intel Xeon)."]}